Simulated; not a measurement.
{"material": "amorphous SiO₂/largely crystalline HfO₂ with an oxide layer of 75% Sc and 25% Ge", "family": "dipole layers between amorphous silica and largely crystalline hafnia", "design": {"dopant": "Ge", "codopant": "Sc", "share": 75}, "added_cations_1e14_per_cm2": {"Ge": 1.81, "Sc": 5.44}, "method": "Learned potentials made this structure. NEP89 quenched the two films, and PET-MAD relaxed them, and then, with every mass set to 25 u, melted the middle of the stack at 5000 K, held it at 3200 K for 4.5 ps, cooled it to 1400 K in 9 ps and then to 100 K, and relaxed it. r²SCAN at 500 eV (PAW, Γ point, dipole correction) then relaxed it for up to 12 steps, towards 0.12 eV/Å. Atoms tagged 0 stayed where the potentials put them, and those tagged 2 moved as one body. The undoped stacks' and crystalline oxides' values were calculated beforehand in the DFT code, with the same PAW files. A threshold shift is the vacuum step of a blank, which is the same stack with a layer of HfO₂, less this stack's.", "check_against_measurements": "This method missed its check: for six elements, differences between mean shifts were 0.32 V off, where 0.25 was allowed and predicting no change gives 0.44. That supports a large change's direction, and not its size. The other quantities are unchecked. No measured shift was compared for Ge. Measured with Sc alone, in other stacks: −0.05 V for a whole film of its oxide, with fixed charge taken out (Adachi et al., ECS Transactions 11(4), 157, 2007).", "limits": "There is no silicon channel, gate metal or fixed charge, and the layer was put at the interface by hand. The potentials have no explicit long-range electrostatics. PET-MAD's energies favour large dipoles more than r²SCAN's do, so it probably exaggerates differences between layers. The slab's free faces can set its gap. The melt's height is fixed by an assumed volume for each oxide, which the added thickness mostly repeats.", "note": "This is one small glass. Its step scatters from glass to glass by 0.6 to 1.2 V, depending on the layer, so only the mean of many is a prediction. A state's shares are as the DFT code divides it among the atoms, and another division would give other shares.", "zero_of_the_shifts": "The blank only adds HfO₂ to HfO₂, which should shift nothing, yet its vacuum step lies 0.26 ± 0.05 V from that of the stack with no layer, for an unknown cause. So the zero of these shifts is unsure by about that much, and those from the blank were mostly more negative than the measured ones. This layer's mean shift is negative from the blank and positive from the stack with no layer, so the calculation doesn't show which way it moves a threshold.", "threshold_shift_of_all_cells_V": {"mean": -0.05, "standard_error": 0.074, "cells": 128, "mean_from_the_stack_with_no_layer": 0.215}, "r2SCAN": {"vacuum_step_hafnia_less_silica_eV": -1.23, "slab_gap_eV": 3.93, "highest_filled_state_shares": {"O": 0.94, "Si": 0.01, "Hf": 0.01, "Sc": 0.03, "Ge": 0.0}, "lowest_empty_state_shares": {"O": 0.38, "Si": 0.01, "Hf": 0.27, "Sc": 0.21, "Ge": 0.13}, "threshold_shift_V": -0.595, "largest_force_left_eV_per_angstrom": 0.151, "dopants": {"Ge": {"effective_coordination_number": 4.37, "oxygen_bond_angstrom": 1.798, "share_of_its_oxygens_on_Si": 0.22, "share_of_its_oxygens_on_Hf": 0.44}, "Sc": {"effective_coordination_number": 4.68, "oxygen_bond_angstrom": 2.055, "share_of_its_oxygens_on_Si": 0.28, "share_of_its_oxygens_on_Hf": 0.68}}, "Si_O_Si_bridges": 42, "oxygens_on_one_Si": 12, "O_O_bonds": 0}, "structure_from_the_learned_potentials": {"cell_angstrom": [10.5, 10.5, 29.0], "elements": "O Si O O O O O O Si Si O O O Si O O O Si O O Si O O O Si Si O Si Si Si Si O O O O O O Si Si O Si O Si O O O O O Si Si O O O Si O O O Si O O Si O Si O O Si Si O O O O O Hf O O O Hf O O O O O O O O O Hf O Hf O O O O O O O Hf O O O O O Hf O Hf O O O Hf O Hf Hf Hf O O O Hf O Hf Hf O O O Hf Hf O Hf O Hf O O Hf O O O Hf O Hf Hf Hf O Hf O O Sc Ge O Ge O O Sc O O Sc O Sc Sc O O O O O O Sc O", "tags": "110000110001111101010001101100011000100010010101110001001001010101101000212111222211222212122122111221111212222212121111211221222122111112122111111111111111111111111", "positions_angstrom": [[1.553, 2.194, 13.211], [0.803, 1.094, 9.518], [7.84, 9.416, 5.893], [8.157, 5.403, 7.683], [1.144, 0.239, 6.14], [3.814, 4.537, 5.881], [6.788, 8.734, 10.566], [6.573, 0.82, 10.025], [5.002, 1.686, 6.416], [2.759, 5.348, 6.843], [5.724, 2.92, 5.67], [6.542, 4.521, 12.02], [4.382, 9.777, 10.122], [2.987, 9.767, 10.967], [0.409, 6.534, 11.445], [6.827, 7.115, 12.768], [7.448, 3.324, 9.191], [9.961, 5.264, 11.519], [1.737, 1.59, 8.262], [5.8, 9.572, 12.816], [8.158, 5.497, 6.055], [0.932, 2.723, 5.942], [3.029, 6.828, 6.262], [9.263, 4.97, 10.076], [0.685, 8.089, 11.489], [9.995, 9.21, 8.946], [10.071, 8.677, 10.451], [0.288, 2.57, 12.254], [6.322, 9.556, 6.459], [4.019, 7.942, 6.877], [8.679, 4.283, 8.733], [4.956, 5.497, 10.315], [0.483, 4.159, 12.024], [1.177, 5.092, 6.742], [6.14, 9.698, 8.077], [0.122, 8.522, 5.897], [9.336, 2.324, 12.924], [4.744, 5.787, 8.739], [5.435, 4.437, 6.124], [9.903, 0.354, 8.995], [7.267, 5.58, 13.011], [5.652, 0.36, 5.799], [0.051, 3.935, 6.52], [8.844, 5.456, 12.687], [9.838, 3.474, 7.915], [5.179, 2.89, 10.419], [8.956, 8.503, 7.933], [1.857, 0.139, 10.255], [2.723, 6.567, 15.186], [6.212, 2.261, 9.333], [4.578, 7.365, 8.314], [5.369, 8.294, 6.046], [9.338, 4.465, 5.566], [6.954, 8.66, 12.215], [8.583, 6.984, 5.655], [2.973, 9.179, 6.787], [0.322, 2.073, 10.692], [1.333, 9.26, 6.744], [5.412, 1.902, 7.961], [4.082, 3.779, 12.555], [9.041, 8.372, 6.311], [8.379, 9.343, 12.6], [1.845, 1.586, 6.642], [2.224, 5.283, 14.277], [5.596, 4.886, 7.686], [5.087, 4.214, 11.363], [5.959, 9.829, 9.684], [3.397, 1.702, 6.233], [2.25, 8.317, 11.108], [3.217, 5.222, 8.426], [0.969, 8.95, 8.301], [6.674, 5.241, 5.426], [6.507, 7.844, 23.148], [1.834, 10.184, 16.298], [10.463, 6.106, 23.522], [8.968, 7.749, 17.941], [7.418, 8.61, 16.78], [3.749, 7.968, 18.073], [2.405, 9.602, 23.569], [5.21, 9.594, 23.518], [2.724, 4.347, 21.745], [0.004, 4.358, 21.558], [6.412, 1.619, 14.45], [6.837, 4.228, 17.629], [2.406, 6.096, 23.563], [7.98, 0.848, 21.757], [6.506, 0.845, 23.145], [7.652, 9.598, 23.574], [0.159, 4.523, 19.462], [0.011, 0.849, 21.561], [9.656, 2.568, 19.813], [10.456, 2.609, 23.512], [2.73, 0.847, 21.753], [4.163, 9.786, 19.865], [5.261, 7.839, 21.56], [7.982, 7.852, 21.764], [2.798, 9.806, 17.975], [2.61, 8.025, 14.517], [6.574, 1.424, 17.311], [5.253, 4.344, 21.552], [2.4, 2.601, 23.563], [8.757, 8.63, 15.273], [5.228, 7.878, 19.437], [1.828, 2.636, 15.979], [3.061, 2.761, 17.578], [0.012, 7.863, 21.569], [8.972, 2.518, 15.941], [7.976, 4.353, 21.752], [3.844, 6.096, 22.035], [7.647, 2.598, 23.563], [9.094, 6.102, 22.048], [1.256, 4.35, 23.141], [2.826, 3.46, 14.195], [5.259, 0.84, 21.557], [6.469, 9.299, 18.651], [5.209, 6.09, 23.513], [5.55, 4.322, 19.427], [9.333, 9.649, 20.001], [10.27, 7.887, 19.439], [8.264, 2.591, 17.937], [5.205, 2.597, 23.51], [4.304, 4.569, 17.818], [6.032, 9.672, 15.892], [1.262, 7.852, 23.151], [1.257, 0.851, 23.146], [1.134, 6.371, 19.373], [3.846, 9.597, 22.04], [7.652, 6.095, 23.572], [9.09, 2.602, 22.038], [7.027, 4.85, 14.483], [10.462, 9.61, 23.532], [3.84, 2.598, 22.034], [1.832, 1.265, 18.507], [4.067, 6.046, 19.964], [1.194, 9.321, 19.074], [5.596, 4.988, 16.065], [9.57, 0.912, 17.782], [6.502, 4.346, 23.14], [0.122, 0.677, 19.454], [9.098, 9.602, 22.052], [2.73, 7.85, 21.756], [5.547, 0.912, 19.223], [4.241, 2.545, 19.641], [1.856, 4.015, 18.57], [8.038, 5.923, 18.189], [5.527, 0.833, 15.899], [6.733, 6.773, 16.759], [9.533, 9.335, 13.907], [6.834, 2.517, 19.568], [9.374, 4.366, 17.96], [2.207, 9.866, 14.306], [4.339, 3.376, 15.629], [9.228, 6.067, 19.966], [0.292, 1.277, 16.129], [0.466, 8.723, 12.984], [8.039, 2.814, 14.288], [2.768, 6.038, 18.289], [4.039, 0.705, 14.784], [1.947, 6.449, 16.585], [0.005, 0.165, 14.494], [4.228, 0.858, 17.519], [3.217, 10.397, 12.442], [4.326, 6.267, 15.424], [4.995, 0.75, 13.047], [6.501, 6.177, 19.451]]}, "structure_after_r2SCAN": {"cell_angstrom": [10.5, 10.5, 29.0], "elements": "O Si O O O O O O Si Si O O O Si O O O Si O O Si O O O Si Si O Si Si Si Si O O O O O O Si Si O Si O Si O O O O O Si Si O O O Si O O O Si O O Si O Si O O Si Si O O O O O Hf O O O Hf O O O O O O O O O Hf O Hf O O O O O O O Hf O O O O O Hf O Hf O O O Hf O Hf Hf Hf O O O Hf O Hf Hf O O O Hf Hf O Hf O Hf O O Hf O O O Hf O Hf Hf Hf O Hf O O Sc Ge O Ge O O Sc O O Sc O Sc Sc O O O O O O Sc O", "tags": "110000110001111101010001101100011000100010010101110001001001010101101000212111222211222212122122111221111212222212121111211221222122111112122111111111111111111111111", "positions_angstrom": [[1.528, 2.383, 13.324], [0.798, 1.106, 9.506], [7.84, 9.416, 5.893], [8.157, 5.403, 7.683], [1.144, 0.239, 6.14], [3.814, 4.537, 5.881], [6.822, 8.789, 10.499], [6.6, 0.83, 9.991], [5.002, 1.686, 6.416], [2.759, 5.348, 6.843], [5.724, 2.92, 5.67], [6.681, 4.776, 11.998], [4.371, 9.806, 10.022], [3.022, 9.865, 10.927], [0.659, 6.499, 11.028], [6.961, 7.474, 12.737], [7.448, 3.324, 9.191], [10.09, 5.373, 11.379], [1.737, 1.59, 8.262], [5.91, 10.001, 12.614], [8.158, 5.497, 6.055], [0.932, 2.723, 5.942], [3.029, 6.828, 6.262], [9.269, 4.963, 10.05], [0.748, 8.046, 11.42], [9.995, 9.21, 8.946], [10.101, 8.685, 10.444], [0.343, 2.677, 12.218], [6.322, 9.556, 6.459], [4.019, 7.942, 6.877], [8.679, 4.283, 8.733], [5.002, 5.517, 10.297], [0.532, 4.261, 12.004], [1.177, 5.092, 6.742], [6.14, 9.698, 8.077], [0.122, 8.522, 5.897], [9.366, 2.419, 12.789], [4.744, 5.787, 8.739], [5.435, 4.437, 6.124], [9.903, 0.354, 8.995], [7.421, 5.951, 12.887], [5.652, 0.36, 5.799], [0.051, 3.935, 6.52], [8.985, 5.774, 12.51], [9.838, 3.474, 7.915], [5.337, 2.897, 10.518], [8.956, 8.503, 7.933], [1.818, 0.106, 10.204], [2.952, 6.938, 14.735], [6.24, 2.256, 9.314], [4.578, 7.365, 8.314], [5.369, 8.294, 6.046], [9.338, 4.465, 5.566], [7.049, 9.005, 12.12], [8.583, 6.984, 5.655], [2.973, 9.179, 6.787], [0.442, 2.138, 10.679], [1.333, 9.26, 6.744], [5.412, 1.902, 7.961], [4.278, 3.787, 12.524], [9.041, 8.372, 6.311], [8.48, 9.719, 12.37], [1.845, 1.586, 6.642], [2.479, 5.584, 13.906], [5.596, 4.886, 7.686], [5.256, 4.304, 11.362], [5.954, 9.856, 9.658], [3.397, 1.702, 6.233], [2.317, 8.43, 11.219], [3.217, 5.222, 8.426], [0.969, 8.95, 8.301], [6.674, 5.241, 5.426], [6.743, 8.532, 22.798], [2.042, 10.824, 16.054], [10.699, 6.793, 23.172], [9.035, 8.436, 17.62], [7.414, 9.227, 16.47], [3.937, 8.613, 17.728], [2.641, 10.289, 23.219], [5.446, 10.281, 23.168], [2.96, 5.034, 21.395], [0.24, 5.045, 21.208], [6.474, 2.138, 14.121], [7.084, 4.842, 17.346], [2.642, 6.784, 23.213], [8.216, 1.535, 21.407], [6.742, 1.532, 22.795], [7.888, 10.286, 23.225], [0.344, 5.208, 19.102], [0.247, 1.536, 21.211], [9.867, 3.234, 19.443], [10.692, 3.297, 23.162], [2.966, 1.534, 21.404], [4.374, 10.423, 19.54], [5.497, 8.526, 21.21], [8.218, 8.539, 21.414], [3.008, 10.457, 17.734], [2.74, 8.436, 14.172], [6.811, 2.046, 16.967], [5.489, 5.031, 21.202], [2.636, 3.288, 23.214], [8.721, 9.099, 15.009], [5.416, 8.488, 19.109], [1.941, 3.168, 15.878], [3.276, 3.393, 17.431], [0.248, 8.55, 21.219], [9.151, 3.071, 15.562], [8.212, 5.04, 21.402], [4.08, 6.783, 21.685], [7.883, 3.286, 23.213], [9.33, 6.789, 21.698], [1.492, 5.038, 22.792], [2.966, 3.712, 14.131], [5.495, 1.528, 21.207], [6.644, 9.995, 18.353], [5.445, 6.777, 23.164], [5.84, 4.922, 19.117], [9.524, 10.363, 19.65], [10.386, 8.577, 19.08], [8.532, 3.221, 17.571], [5.441, 3.284, 23.161], [4.547, 5.263, 17.566], [6.026, 10.314, 15.614], [1.498, 8.539, 22.802], [1.493, 1.538, 22.796], [1.254, 7.075, 18.896], [4.082, 10.285, 21.69], [7.888, 6.782, 23.223], [9.326, 3.289, 21.688], [7.236, 5.285, 14.377], [10.698, 10.297, 23.182], [4.076, 3.285, 21.684], [2.197, 1.868, 18.42], [4.253, 6.778, 19.639], [1.345, 9.956, 18.704], [5.745, 5.565, 15.834], [9.932, 1.595, 17.376], [6.738, 5.033, 22.79], [0.372, 1.347, 19.108], [9.334, 10.289, 21.702], [2.966, 8.537, 21.407], [5.832, 1.512, 18.887], [4.498, 3.216, 19.31], [2.096, 4.681, 18.376], [8.228, 6.571, 17.843], [5.592, 1.509, 15.619], [6.717, 7.393, 16.539], [9.661, 9.513, 13.64], [7.089, 3.126, 19.24], [9.6, 5.022, 17.572], [2.44, 10.323, 14.143], [4.502, 3.83, 15.549], [9.41, 6.734, 19.611], [0.426, 1.815, 15.562], [0.26, 8.333, 12.933], [8.095, 3.269, 13.976], [2.965, 6.704, 17.97], [4.081, 1.4, 14.459], [2.277, 6.778, 16.18], [0.289, 0.255, 14.113], [4.457, 1.494, 17.222], [3.328, 10.732, 12.256], [4.578, 6.696, 14.842], [5.093, 1.24, 12.716], [6.72, 6.806, 19.162]]}, "run_times": ["melt and quench of 2 cells with the learned potential PET-MAD, 64 runs (165 atoms): 1,991 to 5,880 s each on 4 vCPUs (AMD EPYC, Intel Xeon).", "r²SCAN relaxation, 128 runs (165 atoms): 129 to 1,307 s each on 16 vCPUs (AMD EPYC, Intel Xeon).", "HSE06 single point, 4 runs (165 atoms): 437 to 1,139 s each on 16 vCPUs (AMD EPYC, Intel Xeon)."]}